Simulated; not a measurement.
{"material": "amorphous SiO₂/largely crystalline HfO₂ with an oxide layer of 75% Al and 25% Y", "family": "dipole layers between amorphous silica and largely crystalline hafnia", "design": {"dopant": "Al", "codopant": "Y", "share": 25}, "added_cations_1e14_per_cm2": {"Al": 5.44, "Y": 1.81}, "method": "Learned potentials made this structure. NEP89 quenched the two films, and PET-MAD relaxed them, and then, with every mass set to 25 u, melted the middle of the stack at 5000 K, held it at 3200 K for 4.5 ps, cooled it to 1400 K in 9 ps and then to 100 K, and relaxed it. r²SCAN at 500 eV (PAW, Γ point, dipole correction) then relaxed it for up to 12 steps, towards 0.12 eV/Å. Atoms tagged 0 stayed where the potentials put them, and those tagged 2 moved as one body. The undoped stacks' and crystalline oxides' values were calculated beforehand in the DFT code, with the same PAW files. A threshold shift is the vacuum step of a blank, which is the same stack with a layer of HfO₂, less this stack's.", "check_against_measurements": "This method missed its check: for six elements, differences between mean shifts were 0.32 V off, where 0.25 was allowed and predicting no change gives 0.44. That supports a large change's direction, and not its size. The other quantities are unchecked. Measured with Al alone, in other stacks: +40 mV for each 10¹⁴/cm² (Suarez-Segovia et al., IEEE Electron Device Letters), and +0.12 V for 0.56 nm of its oxide (Zheng et al., IEEE Transactions on Electron Devices, 2022). Measured with Y alone, in other stacks: −0.14 V for 0.1 nm of its oxide, and −0.22 V for 0.7 nm (Zheng et al., IEEE Transactions on Electron Devices, 2022).", "limits": "There is no silicon channel, gate metal or fixed charge, and the layer was put at the interface by hand. The potentials have no explicit long-range electrostatics. PET-MAD's energies favour large dipoles more than r²SCAN's do, so it probably exaggerates differences between layers. The slab's free faces can set its gap. The melt's height is fixed by an assumed volume for each oxide, which the added thickness mostly repeats.", "note": "This is one small glass. Its step scatters from glass to glass by 0.6 to 1.2 V, depending on the layer, so only the mean of many is a prediction. A state's shares are as the DFT code divides it among the atoms, and another division would give other shares.", "zero_of_the_shifts": "The blank only adds HfO₂ to HfO₂, which should shift nothing, yet its vacuum step lies 0.26 ± 0.05 V from that of the stack with no layer, for an unknown cause. So the zero of these shifts is unsure by about that much, and those from the blank were mostly more negative than the measured ones. This layer's mean shift is negative from the blank and positive from the stack with no layer, so the calculation doesn't show which way it moves a threshold.", "threshold_shift_of_all_cells_V": {"mean": -0.074, "standard_error": 0.081, "cells": 128, "mean_from_the_stack_with_no_layer": 0.19}, "r2SCAN": {"vacuum_step_hafnia_less_silica_eV": -0.583, "slab_gap_eV": 3.916, "highest_filled_state_shares": {"O": 0.95, "Si": 0.0, "Hf": 0.05, "Y": 0.0, "Al": 0.0}, "lowest_empty_state_shares": {"O": 0.41, "Si": 0.0, "Hf": 0.57, "Y": 0.0, "Al": 0.01}, "threshold_shift_V": -1.257, "largest_force_left_eV_per_angstrom": 1.023, "dopants": {"Al": {"effective_coordination_number": 4.1, "oxygen_bond_angstrom": 1.798, "share_of_its_oxygens_on_Si": 0.59, "share_of_its_oxygens_on_Hf": 0.5}, "Y": {"effective_coordination_number": 5.17, "oxygen_bond_angstrom": 2.274, "share_of_its_oxygens_on_Si": 0.67, "share_of_its_oxygens_on_Hf": 0.33}}, "Si_O_Si_bridges": 38, "oxygens_on_one_Si": 20, "O_O_bonds": 0}, "structure_from_the_learned_potentials": {"cell_angstrom": [10.5, 10.5, 29.0], "elements": "O Si O Si O O Si Si O Si O Si O O O O Si O O O O Si Si O O O Si O O O O O Si O O O O Si O O O O Si O O Si Si Si O O O Si O O Si O O O O O O Si Si O O O O O Si Si Si Si O Hf O O Hf O O O Hf Hf O O O Hf O Hf O Hf O O Hf O O O O Hf O O O O O Hf Hf O O Hf Hf O O Hf Hf O Hf O O Hf O O O O O O O O Hf O Hf O Hf O O O O O O Hf O O O Hf Hf Hf O Y Al O O Al O Al O O O O Al O Al O Al O O Y", "tags": "00111000011111000101011110011001010101110110101111110011011000000000001111222222211212111121222212111111212122222222212111122221112212121111211111111111111111111111", "positions_angstrom": [[10.264, 2.8, 5.532], [2.263, 7.018, 7.076], [7.854, 7.563, 12.71], [6.393, 1.3, 15.703], [3.898, 8.159, 10.63], [3.798, 2.827, 8.321], [10.419, 5.594, 7.571], [8.931, 3.667, 6.04], [3.517, 6.931, 6.073], [9.232, 8.832, 15.961], [5.309, 1.565, 10.082], [4.178, 2.713, 9.902], [6.986, 5.065, 12.11], [5.916, 9.782, 11.072], [2.628, 7.058, 8.656], [5.298, 7.05, 7.897], [6.586, 6.3, 8.489], [6.931, 0.531, 17.111], [7.691, 7.498, 8.554], [8.845, 6.342, 10.585], [1.378, 5.684, 6.893], [1.571, 0.597, 14.709], [4.46, 9.253, 11.642], [9.226, 2.562, 10.106], [0.248, 0.568, 13.838], [4.754, 1.205, 6.379], [3.985, 2.627, 6.716], [7.809, 0.521, 9.969], [2.467, 1.775, 13.902], [5.816, 10.239, 8.35], [1.142, 0.468, 6.162], [4.536, 5.901, 12.307], [9.658, 3.0, 8.602], [3.431, 10.432, 11.945], [2.437, 2.69, 6.168], [2.545, 4.455, 13.34], [10.167, 6.987, 8.348], [8.258, 6.123, 12.094], [4.895, 3.973, 10.591], [5.04, 7.921, 16.083], [7.506, 3.908, 5.254], [1.352, 8.502, 10.647], [6.234, 0.293, 9.796], [3.308, 9.922, 7.472], [10.475, 0.418, 10.805], [5.055, 7.336, 6.309], [0.359, 9.578, 9.971], [9.034, 7.405, 9.415], [6.117, 6.059, 9.998], [8.488, 1.033, 12.462], [9.408, 8.877, 9.904], [5.61, 5.236, 11.282], [1.452, 8.335, 6.568], [1.031, 9.946, 8.568], [2.503, 7.435, 10.217], [2.88, 2.403, 10.809], [5.306, 8.948, 6.086], [2.269, 6.089, 11.091], [9.432, 5.348, 12.839], [5.923, 6.235, 5.444], [10.247, 4.506, 8.754], [1.723, 9.815, 7.146], [6.281, 4.722, 6.015], [6.855, 5.044, 7.504], [4.933, 3.802, 6.087], [8.547, 2.899, 7.423], [9.44, 5.187, 6.35], [0.447, 2.175, 8.017], [0.943, 2.064, 6.447], [4.836, 10.209, 7.044], [2.915, 5.781, 12.565], [8.996, 1.15, 10.903], [5.367, 1.892, 18.909], [9.193, 3.553, 16.913], [0.642, 6.375, 23.683], [0.637, 8.817, 23.744], [9.392, 2.429, 23.321], [2.388, 6.424, 21.724], [4.138, 6.374, 23.681], [2.389, 1.177, 21.74], [2.388, 7.67, 23.313], [5.281, 3.65, 17.713], [1.321, 1.146, 16.213], [9.388, 9.149, 21.931], [8.214, 4.861, 15.485], [5.891, 2.429, 23.322], [2.168, 6.311, 18.426], [7.353, 1.444, 18.807], [4.022, 4.353, 19.198], [2.023, 4.237, 18.765], [5.886, 6.428, 21.723], [4.293, 10.355, 17.144], [0.641, 5.012, 22.206], [2.389, 3.895, 21.924], [7.64, 8.817, 23.746], [0.64, 3.574, 23.74], [7.701, 10.328, 20.034], [9.389, 7.673, 23.314], [7.331, 3.251, 17.835], [0.217, 7.664, 19.704], [7.957, 7.57, 19.804], [4.987, 8.637, 13.057], [4.352, 9.724, 20.154], [9.258, 5.887, 19.677], [4.139, 10.264, 22.222], [0.18, 10.422, 19.961], [9.392, 6.425, 21.727], [3.756, 0.55, 18.803], [7.64, 10.265, 22.224], [5.891, 3.9, 21.927], [7.64, 1.132, 23.699], [2.39, 2.427, 23.322], [0.639, 10.264, 22.223], [9.393, 3.895, 21.922], [7.643, 5.011, 22.203], [0.643, 1.13, 23.699], [4.137, 8.815, 23.742], [9.278, 9.086, 19.455], [4.14, 1.129, 23.698], [7.672, 1.912, 14.967], [2.194, 1.96, 18.751], [8.947, 5.485, 17.729], [9.386, 1.779, 18.111], [5.89, 9.153, 21.934], [7.643, 3.574, 23.737], [5.89, 1.181, 21.74], [5.888, 7.671, 23.313], [5.286, 2.414, 16.083], [4.0, 6.436, 17.332], [8.674, 9.972, 14.906], [4.139, 5.011, 22.205], [2.388, 9.15, 21.931], [7.746, 4.859, 20.17], [9.39, 1.176, 21.741], [3.43, 4.48, 16.768], [7.638, 6.377, 23.677], [2.126, 9.608, 18.578], [2.222, 7.919, 19.659], [0.558, 4.82, 20.029], [6.332, 8.78, 18.214], [4.139, 3.572, 23.738], [0.679, 0.744, 18.147], [3.739, 8.365, 14.642], [5.916, 8.171, 19.934], [5.897, 10.347, 15.024], [7.206, 9.454, 13.255], [9.568, 4.693, 14.375], [0.679, 3.766, 17.311], [0.039, 8.14, 15.347], [7.632, 6.096, 16.631], [9.962, 2.986, 14.891], [5.764, 9.473, 16.736], [2.67, 7.161, 15.971], [4.256, 7.286, 19.217], [9.658, 9.52, 17.47], [8.014, 7.765, 16.199], [2.79, 1.482, 12.224], [2.445, 7.099, 13.523], [1.213, 6.953, 14.986], [5.962, 5.596, 17.218], [9.176, 1.278, 14.211], [2.477, 9.781, 14.724], [0.554, 5.371, 15.047], [1.903, 3.618, 15.268]]}, "structure_after_r2SCAN": {"cell_angstrom": [10.5, 10.5, 29.0], "elements": "O Si O Si O O Si Si O Si O Si O O O O Si O O O O Si Si O O O Si O O O O O Si O O O O Si O O O O Si O O Si Si Si O O O Si O O Si O O O O O O Si Si O O O O O Si Si Si Si O Hf O O Hf O O O Hf Hf O O O Hf O Hf O Hf O O Hf O O O O Hf O O O O O Hf Hf O O Hf Hf O O Hf Hf O Hf O O Hf O O O O O O O O Hf O Hf O Hf O O O O O O Hf O O O Hf Hf Hf O Y Al O O Al O Al O O O O Al O Al O Al O O Y", "tags": "00111000011111000101011110011001010101110110101111110011011000000000001111222222211212111121222212111111212122222222212111122221112212121111211111111111111111111111", "positions_angstrom": [[10.264, 2.8, 5.532], [2.263, 7.018, 7.076], [8.039, 7.213, 12.718], [7.185, 0.931, 15.775], [4.056, 8.0, 10.622], [3.798, 2.827, 8.321], [10.419, 5.594, 7.571], [8.931, 3.667, 6.04], [3.517, 6.931, 6.073], [9.774, 8.473, 15.702], [5.439, 1.622, 10.039], [4.128, 2.598, 9.928], [7.042, 4.811, 12.004], [6.055, 9.749, 10.962], [2.628, 7.058, 8.656], [5.298, 7.05, 7.897], [6.586, 6.3, 8.489], [7.437, 0.151, 17.217], [7.691, 7.498, 8.554], [8.816, 6.171, 10.47], [1.378, 5.684, 6.893], [2.156, 0.186, 14.548], [4.648, 9.155, 11.567], [9.285, 2.555, 10.12], [1.095, 0.347, 13.236], [4.754, 1.205, 6.379], [3.985, 2.627, 6.716], [7.908, 0.512, 9.924], [3.088, 1.463, 13.989], [5.816, 10.239, 8.35], [1.142, 0.468, 6.162], [4.642, 5.824, 12.336], [9.658, 3.0, 8.602], [3.503, 10.206, 11.856], [2.437, 2.69, 6.168], [2.672, 4.15, 13.001], [10.167, 6.987, 8.348], [8.369, 5.809, 11.997], [4.71, 3.925, 10.648], [5.352, 7.621, 15.827], [7.506, 3.908, 5.254], [1.476, 8.451, 10.652], [6.316, 0.323, 9.756], [3.308, 9.922, 7.472], [10.586, 0.385, 10.7], [5.055, 7.336, 6.309], [0.438, 9.484, 9.975], [9.032, 7.346, 9.425], [6.116, 5.94, 9.972], [8.801, 0.864, 12.449], [9.479, 8.755, 10.055], [5.642, 5.092, 11.252], [1.452, 8.335, 6.568], [1.031, 9.946, 8.568], [2.618, 7.376, 10.21], [2.869, 2.064, 10.785], [5.306, 8.948, 6.086], [2.405, 5.921, 10.89], [9.588, 4.959, 12.559], [5.923, 6.235, 5.444], [10.247, 4.506, 8.754], [1.723, 9.815, 7.146], [6.281, 4.722, 6.015], [6.855, 5.044, 7.504], [4.933, 3.802, 6.087], [8.547, 2.899, 7.423], [9.44, 5.187, 6.35], [0.447, 2.175, 8.017], [0.943, 2.064, 6.447], [4.836, 10.209, 7.044], [2.999, 5.541, 12.351], [9.123, 1.105, 10.848], [5.809, 1.575, 18.77], [9.614, 3.008, 16.618], [1.178, 5.831, 23.363], [1.173, 8.272, 23.424], [9.928, 1.884, 23.002], [2.924, 5.88, 21.404], [4.674, 5.83, 23.361], [2.925, 0.632, 21.42], [2.924, 7.126, 22.993], [5.819, 3.241, 17.485], [1.398, 0.497, 15.952], [9.924, 8.605, 21.611], [8.616, 4.329, 15.195], [6.427, 1.884, 23.002], [2.659, 5.852, 18.087], [7.804, 1.146, 18.892], [4.515, 4.021, 18.955], [2.533, 3.771, 18.445], [6.422, 5.884, 21.404], [4.812, 10.128, 16.931], [1.177, 4.467, 21.886], [2.925, 3.35, 21.605], [8.176, 8.273, 23.426], [1.176, 3.029, 23.421], [8.131, 9.757, 19.749], [9.925, 7.128, 22.995], [7.829, 2.808, 17.669], [0.688, 7.148, 19.335], [8.463, 7.042, 19.502], [5.34, 8.549, 12.923], [5.001, 9.342, 19.841], [9.772, 5.378, 19.342], [4.675, 9.719, 21.902], [0.69, 9.866, 19.697], [9.928, 5.88, 21.407], [4.218, 0.17, 18.607], [8.176, 9.72, 21.905], [6.427, 3.355, 21.607], [8.177, 0.587, 23.379], [2.926, 1.882, 23.002], [1.175, 9.719, 21.903], [9.929, 3.35, 21.603], [8.179, 4.467, 21.884], [1.179, 0.585, 23.379], [4.673, 8.271, 23.423], [9.743, 8.584, 19.154], [4.676, 0.585, 23.378], [8.652, 1.479, 15.307], [2.642, 1.55, 18.474], [9.429, 5.005, 17.402], [9.863, 1.418, 18.097], [6.426, 8.609, 21.615], [8.179, 3.029, 23.417], [6.426, 0.636, 21.42], [6.424, 7.127, 22.993], [6.04, 2.055, 15.851], [4.51, 5.977, 17.078], [9.425, 9.609, 14.52], [4.675, 4.466, 21.886], [2.924, 8.605, 21.612], [8.305, 4.277, 19.86], [9.926, 0.631, 21.421], [3.948, 3.952, 16.552], [8.174, 5.832, 23.357], [2.687, 9.15, 18.382], [2.688, 7.426, 19.369], [1.074, 4.333, 19.711], [6.875, 8.2, 17.808], [4.675, 3.028, 23.418], [1.071, 0.355, 17.972], [4.089, 7.8, 14.322], [6.455, 7.743, 19.575], [6.729, 10.035, 14.979], [7.617, 9.206, 13.084], [9.944, 4.238, 14.043], [1.148, 3.258, 16.987], [0.688, 7.875, 15.275], [8.158, 5.664, 16.299], [10.571, 2.587, 14.391], [6.177, 9.115, 16.52], [3.183, 6.369, 15.564], [4.73, 6.904, 18.921], [10.058, 9.146, 17.225], [8.616, 7.323, 15.809], [2.557, 1.112, 12.21], [2.486, 6.846, 13.254], [1.567, 6.514, 14.807], [6.471, 5.196, 16.906], [9.909, 0.896, 14.0], [3.052, 9.363, 14.654], [0.803, 5.009, 14.823], [2.344, 3.368, 15.013]]}, "run_times": ["melt and quench of 2 cells with the learned potential PET-MAD, 64 runs (164 atoms): 2,008 to 5,995 s each on 4 vCPUs (AMD EPYC, Intel Xeon).", "r²SCAN relaxation, 128 runs (164 atoms): 88 to 833 s each on 16 vCPUs (AMD EPYC, Intel Xeon).", "HSE06 single point, 4 runs (164 atoms): 411 to 614 s each on 16 vCPUs (AMD EPYC)."]}